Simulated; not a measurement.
{"formula": "TmCu3Mn4O12", "space_group": "Im-3", "property": "magnetic ground state among collinear orders", "method": {"name": "r²SCAN+U (U = 3 eV on Cu and 1.7 eV on Mn)", "program": "our DFT code", "known_error": "On oxides and halides with a U in our tests, it told rightly whether a magnet has a net moment or is an antiferromagnet in 158 of 184, missed measured ordered moments by 0.3 μB on average, and gave an order to 10 of 11 that really have none. Its competing phases and elements may have used one too. Put on one zero, their energies agreed within 0.13 meV per atom in nine of ten, but about one magnetic run in fifty ended in another state."}, "notes": ["The moments are spins alone, and a site's is that within a sphere whose radius is about 0.4 of its atom's shortest bond.", "The polarisation is averaged over about 0.1 eV.", "Tm is calculated as trivalent, with its 4f electrons held in the core, so their moment and levels are left out. Its PAW file is pslibrary's, regenerated with an added f projector that was set by agreement with VASP."], "caution": "Some of these results are doubtful; see the notes after them.", "structure": {"cell": {"a": 7.241}, "sites": [["Tm", "2a", 0, 0, 0], ["Cu", "6b", 0, 0.5, 0.5], ["Mn", "8c", 0.25, 0.25, 0.25], ["O", "24g", 0, 0.1772, 0.2959]], "relaxed_in": "r²SCAN+U (U = 3 eV on Cu and 1.7 eV on Mn)", "starting_structure": "a calculated one from the Materials Project"}, "values": {"magnetic_order_without_4f_moments": "ferrimagnetic", "kind_of_order_is_decided_in_this_method": true, "net_moment_without_4f_moments_μB_per_formula_unit": 10.0, "magnetisation_without_4f_moments_T": 0.61, "site_moments_without_4f_moments_μB": {"Cu": -0.66, "Mn": 2.87, "O": -0.09}, "spin_polarisation_at_fermi_level_percent_without_4f_moments": 100, "whole_band_gap_of_the_insulating_spin_eV": 2.46, "list_of_orders": [{"order": "the ground state's order (spins opposed in all of the Cu–Mn pairs at 3.14 Å and none of the Mn–Mn pairs at 3.63 Å)", "energy_meV_per_magnetic_atom": -52}, {"order": "spins opposed in 2/3 of the Cu–Mn pairs at 3.14 Å and none of the Mn–Mn pairs at 3.63 Å", "energy_meV_per_magnetic_atom": -34}, {"order": "spins opposed in 1/3 of the Cu–Mn pairs at 3.14 Å and none of the Mn–Mn pairs at 3.63 Å", "energy_meV_per_magnetic_atom": -16.7}, {"order": "parallel spins", "energy_meV_per_magnetic_atom": 0}, {"order": "spins opposed in half of the Cu–Mn pairs at 3.14 Å and all of the Mn–Mn pairs at 3.63 Å", "energy_meV_per_magnetic_atom": 51}]}, "ground_state": {"method": "r²SCAN+U", "program": "our DFT code", "energy_above_hull_meV_per_atom": 12}, "notes_on_the_results": {"notes": ["By their coarse meshes of k-points, the list's energies can be several meV off.", "Spins are opposed in all of the Cu–Mn pairs at 3.14 Å and in none of the Cu–Cu pairs at 3.62 Å. The pairs that O bridges at over 140° are Mn–O–Mn at 3.62 Å (142°), all parallel.", "This is the lowest state found from 15 collinear starts. The list's distances and energies, per Cu or Mn atom, are from rougher runs with fewer k-points, on the structure relaxed from parallel spins. With the two compared states relaxed and with the full k-points, this state lies 53 meV per Cu or Mn atom below parallel spins. The list leaves out further states, from −14.9 up.", "The electrons with a U may settle in several states, and this is the lowest that a search found in this cell.", "The ground state's Fermi level lies about 0.6 eV above a gap of about 0.4 eV, with 1 electron between them for every 20 atoms. It is a half-metal, with its gap in the minority spin.", "The crystal comes out as a metal with its U, which suits insulators: a U favours moments, and an order of charges or orbitals that would open a gap can be missed."]}}